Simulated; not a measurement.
{"step": "Mo(PF3)* → Mo* + PF3*", "face": "Mo(110)", "about": "Part of a network of reactions for the thermal atomic layer deposition of Mo on itself. The slab was cut from the crystal at rev-vdW-DF2's lattice (a = 3.149 Å), and is 6.7 Å thick, with its lowest 50% of atoms held. In rev-vdW-DF2's tests of this slab with Cl, CO and an adatom, a finer k-mesh than the energies' moved an energy of adsorption by up to 0.03 eV (1.5%), a wider cell (where the site was the same) by 0.02 eV (0.8%), and more held layers by 0.02 eV (0.9%), where the percentages are of those energies' mean size. ", "method": "Plane-wave PAW DFT in our DFT code. rev-vdW-DF2 made the structures and vibrations, from starts that learned potentials proposed, and r²SCAN+rVV10, optB88-vdW and RPBE are single points on those structures. optB88-vdW is close kin to rev-vdW-DF2, so their agreement shows little, and RPBE has no dispersion, so it binds large fragments too weakly. A star marks what is adsorbed. Each fragment is alone in its cell on a clean face, where a film that grows is crowded and rough. Energies are electronic, with no zero-point energy unless they say so. The slab is Mo64, with its lowest 32 atoms held, in a cell of 1.12 nm² by 22.5 Å, with a dipole correction. Its k-mesh is 2×2 shifted for structures and 3×3 for energies, which are extrapolated from a Gaussian smearing of 0.2 eV. Each energy had a search for lower electronic states. rev-vdW-DF2's also tested for a magnet, and the other methods have spin only where it found one. Wavenumbers are with the slab held still, so by the reduced mass the stretch of a bond to one of its atoms is too low, by up to about half where that atom is much the lighter. Reactants and products are each at their lowest found, and apart, from runs that aren't among those timed here. Atoms count as bonded within 1.22 times the sum of their covalent radii plus 0.1 Å, and hollows of different stacking aren't told apart.", "search": "The learned potential PET-MAD began 18 scans and 40 guesses with the bonds half made, and refined the lowest, which it also tried at 24 other places. Another learned potential climbed from 32 copies of the lowest tops. DFT tried 4 of the lowest paths, and a lower one may exist. Moves between sites and conformers are taken to be faster than the step. One calculator jumped between all these structures, which is the likely cause of any warning on its trajectory's energy.", "known_errors": ["Against 15 barriers of small molecules on Ru, Rh, Ir and NiAl, derived from measurements (three are those of functionals that match molecular beams, one of them RPBE), the mean absolute error was 0.41 eV (46% of the mean size) in rev-vdW-DF2, 0.50 (55%) in r²SCAN+rVV10, 0.35 (39%) in optB88-vdW and 0.16 (18%) in RPBE. On average rev-vdW-DF2 put the 7 from the gas 0.56 eV (77%) too low, the 5 splittings on the surface 0.29 eV (31%) too low and the 3 recombinations 0.28 eV (22%) too high. In rev-vdW-DF2, 29 differences between them of over 0.2 eV (0.87 on average) were 58% off, and 86% had the right sign. So rev-vdW-DF2 missed our pass mark (0.2 eV and 25%, with differences under 50% off and 85% right in sign). RPBE met it. Trends between faces are barely tested. No measured case had a halogen, a precursor or a large ligand, or was on Mo or a silicide.", "In all 26 whole reactions that were checked against tabulated enthalpies (of metal halides, carbonyls and RuO₄), all four methods put the way from the gaseous precursor to the film too far uphill, by a mean 1.6 to 1.9 eV a molecule (47% to 57% of the mean size). Their spread doesn't show this error, and how it's shared among the steps is unknown.", "A random 162 steps were searched again on PET-MAD alone, about three times as hard and from another seed. In rev-vdW-DF2 its top was over 0.1 eV lower (about 14% of a typical barrier) in 24, and that much higher in 11. Only 10 of the lower ones were converged saddles that lead to the products, and those were at most 0.5 eV lower.", "As a test of the program alone, VASP made r²SCAN+rVV10 single points on the same structures for 1099 steps of smaller fragments without spin. Its barriers differed from our DFT code's by a mean 0.004 eV (0.6% of their mean size), and by at most 0.03."], "outcome": "On the lowest proposed path DFT found no saddle, and its start relaxed straight to the products. The top is no stationary point: DFT relaxed it with its reacting coordinates held where PET-MAD's path was highest, and with springs on any other bond within the adsorbate that was about to part.", "top_above_the_reactants_eV": {"r²SCAN+rVV10": 0.33, "optB88-vdW": 0.21, "RPBE": 0.16}, "reaction_energy_eV": {"rev-vdW-DF2": 0.26, "r²SCAN+rVV10": 0.32, "RPBE": 0.25, "signs": "agree"}, "rates": {"about": "By transition-state theory, at kT/h over the highest in free energy of the top and the two sides, with no tunnelling, diffusion or count of equivalent paths. Where two fragments meet, a constant is per site, and is to be multiplied by both coverages. The adsorbate's atoms vibrate harmonically on a rigid slab, with imaginary modes and those under 50 cm⁻¹ raised to that, which understates the entropy of what is loosely bound.", "°C": [200, 300, 400], "forward": {"rev-vdW-DF2_zero_point_change_to_the_top_eV": 0.0, "rev-vdW-DF2_prefactor_over_the_top_at_300_°C_per_s": "3.1e+12", "log10_rate_constant_per_s": {"rev-vdW-DF2": [9.9, 10.3, 10.6], "r²SCAN+rVV10": [9.0, 9.6, 10.0], "optB88-vdW": [10.2, 10.6, 10.9], "RPBE": [10.6, 11.1, 11.3], "range": [1.6, 1.5, 1.3], "range_without_RPBE": [1.2, 1.0, 0.9]}}, "backward": {"rev-vdW-DF2_zero_point_change_to_the_top_eV": 0.0, "rev-vdW-DF2_prefactor_over_the_top_at_300_°C_per_s": "1.9e+12", "log10_rate_constant_per_s": {"rev-vdW-DF2": [12.4, 12.4, 12.3], "r²SCAN+rVV10": [12.2, 12.2, 12.2], "optB88-vdW": [12.5, 12.5, 12.5], "RPBE": [13.0, 13.1, 12.9], "range": [0.8, 0.9, 0.7], "range_without_RPBE": [0.3, 0.3, 0.3]}}}, "in_rev-vdW-DF2": {"apart": {"Mo(PF3)*": "Mo to 4 Mo; P to 1 Mo", "Mo*": "Mo to 4 Mo", "PF3*": "F to 1 Mo; P to 2 Mo"}, "along_the_path": {"top": {"eV_against_the_top_on_the_structures_mesh": 0.0, "parting_Mo1–F2_Å": 3.5, "bonded": "Mo to 4 Mo; P to 1 Mo"}, "after": {"eV_against_the_top_on_the_structures_mesh": -0.02, "parting_Mo1–F2_Å": 3.76, "bonded": "Mo to 4 Mo; P to 1 Mo"}}, "at_the_top": {"bonds_to_the_slab_Å": {"Mo1–Mo(s)": [2.38, 2.4, 2.76, 2.87], "P3–Mo(s)": [2.35]}, "own_bonds_Å": {"F2–P3": 1.61, "P3–F4": 1.59, "P3–F5": 1.6}, "bader_charge_e": -0.42, "bader_charges_e": {"Mo1": -0.04, "F2": -0.82, "P3": 2.07, "F4": -0.81, "F5": -0.81}, "work_function_eV": {"clean": 4.84, "with_it": 4.81}, "d_band_centre_of_the_bonded_atoms_when_clean_eV": -0.21, "largest_move_of_a_slab_atom_Å": 0.1, "wavenumbers_cm-1": "15 23 30 56 133 173 176 186 233 336 339 474 723 766 774", "structure_Å": "Mo1 0.00 0.00 1.82; F2 3.24 -0.11 3.14; P3 4.35 -1.01 2.41; F4 4.15 -2.28 3.35; F5 5.59 -0.40 3.20; Mo(s) -1.00 -1.27 0.04; Mo(s) -1.90 1.30 0.10; Mo(s) 1.72 -1.28 0.08; Mo(s) 0.83 1.32 0.02; Mo(s) 4.44 -1.25 0.08"}}, "notes": ["In RPBE the top lies below the reactants or the products, so the barrier is only the rise to the higher of those."], "run_times": ["a search for a fragment's poses with the learned potential PET-MAD (69 atoms): 612 s on 16 vCPUs (AMD EPYC).", "a search for a step's saddles with the learned potential PET-MAD (69 atoms): 958 s on 16 vCPUs (AMD EPYC).", "rev-vdW-DF2 search for a saddle and its ends in our DFT code, with the learned potential PET-MAD choosing the steps, 2 runs (69 atoms): 954 to 1,142 s each on 16 vCPUs (AMD EPYC).", "rev-vdW-DF2 relaxation of a slab in our DFT code (64 atoms): 29 s on 16 vCPUs (AMD EPYC).", "rev-vdW-DF2 single point on a slab in our DFT code, with a search for lower electronic states, 3 runs (64 to 69 atoms): 19 to 382 s each on 16 vCPUs (AMD EPYC).", "r²SCAN+rVV10 single point on a slab in our DFT code, with a search for lower electronic states, 2 runs (64 to 69 atoms): 123 to 262 s each on 16 vCPUs (AMD EPYC).", "optB88-vdW single point on a slab in our DFT code, with a search for lower electronic states, 2 runs (64 to 69 atoms): 37 to 72 s each on 16 vCPUs (AMD EPYC).", "RPBE single point on a slab in our DFT code, with a search for lower electronic states, 2 runs (64 to 69 atoms): 32 to 63 s each on 16 vCPUs (AMD EPYC).", "searches for saddles and their ends with a learned potential, and not DFT (69 atoms): 23 s on one shared H100.", "rev-vdW-DF2 force constants of an adsorbate by finite differences in our DFT code (69 atoms): 453 s on 16 vCPUs (AMD EPYC)."]}